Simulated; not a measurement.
{"series": "Interstitial Cu at the dislocations of ZnS", "what_changes": "the dislocation", "about": "These values are gathered from the members' own records, and the series may have further members that aren't given here. A pair of members is compared in the methods that have both. The methods disagree on it if two put it in opposite orders, each by more than any stated margin, and it's otherwise too close to tell if one is within that margin. Signs are counted likewise. A percentage is null where the mean size is within the margin. Agreement between methods doesn't show that they're right.", "quantities": [{"quantity": "the binding energy at the best place found, with the Fermi level at mid-gap unless a note says otherwise, in eV (positive for attraction)", "methods_and_checks": ["Plane-wave PAW DFT, on periodic arrays of dislocations 1 to 4 nm apart. r²SCAN relaxed the structures, and the other methods are single points. This kind of calculation missed its small check against measurements. In Si, r²SCAN binds neutral O 44% and neutral B 90% more strongly than measured, and neutral Au 53% more weakly, though measurements average over sites. A weaker check of sites, mostly against images of nitride alloys, passed with 9 of 10: in eight cases in GaN, AlN and diamond (four from one experiment) r²SCAN puts the solute on the observed side of the core, as its size alone would, and in GaN it picks the dislocation that gathers more Al, but not the one that gathers more Mg. Binding energies in other hosts, and the charge levels, are unchecked."], "members": [{"member": "30° Shockley partial (S core)", "note": "Its charge is +1 at the core and +1 in the perfect crystal. Its record lists doubts.", "r²SCAN": 1.85, "HSE06": 1.83, "dielectric-dependent r²SCAN hybrid": 1.88}, {"member": "30° Shockley partial (Zn core)", "note": "Its charge is +1 at the core and +1 in the perfect crystal. Its record lists doubts."}, {"member": "perfect screw dislocation (shuffle set)", "note": "Its charge is +1 at the core and +1 in the perfect crystal. Its record lists doubts.", "r²SCAN": 0.93, "HSE06": 0.65, "dielectric-dependent r²SCAN hybrid": 0.82}]}]}